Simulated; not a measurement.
{"material": "amorphous Hf₂Ta₂O₉ on Si", "family": "amorphous insulators on silicon, germanium and other cubic channels", "design": {"channel": "Si", "host": "Ta", "guest": "Hf", "share": 0.5, "nitrogen": 0}, "what": "one periodic stack of amorphous Hf₂Ta₂O₉ and Si(001), with two interfaces", "formula": "Hf16Ta16O88Si88", "method": "A stack is periodic, with two abrupt interfaces on Si(001), and has no native oxide, interlayer, hydrogen or fixed charge. The insulator has just enough extra anions to take the electrons of the faces' cut bonds. The insulator was melted and quenched between the faces by the learned potential PET-MAD, with every mass set to 25 u, under restraints that keep the channel whole, its back bonds free of anions, the anions apart and the film unpolarised. Then r²SCAN relaxed it for up to about eight steps at one k-point, with the channel's inner planes held, and lined up the two sides by the potentials at their atoms. The insulator's edges are medians over 6 cells of the glass alone, which PET-MAD quenched and r²SCAN relaxed. They are from PBE0 with 1/ε∞ of exact exchange, in one snapshot of PET-MAD's zero-point and 300 K vibrations. The channel's edges are HSE06's at r²SCAN's lattice, with the valence edge raised as spin–orbit coupling raises r²SCAN's. The code is our DFT code, but for the channel's lattice and spin–orbit shift and the glass's ε∞, which are VASP's.", "check_against_measurements": {"summary": "This method failed its check, against internal photoemission from one group on 12 channels and photoemission from seven groups on silicon. Between channels, a change in the insulator's conduction edge over the channel's valence edge was 0.68 eV off (root mean square), where 0.5 was allowed and predicting no change gives 0.70. A change of insulator was 0.69 eV off for electrons, against 0.64, and 0.87 for holes, against 0.92. Without silica, both were about twice as far off as predicting no change. Against internal photoemission, the conduction edges of insulators other than silica lay 0.5 eV too low on silicon, on average, and 0.5 eV too high on germanium. Barriers for holes were 0.7 eV too high on average, and Al₂O₃'s and HfO₂'s on silicon 0.9 to 2.3 eV too high. Nine of the alloy channels weren't compared, SiGe among them. The channel's gap, which the barrier for electrons subtracts, is unchecked, as are the density, the permittivity and the bonds.", "properties": {}}, "caveats": ["The potential feels no long-range field, and it sets where the ions near the interface end up, and so the interface's dipole. Melting eight pairs again in r²SCAN moved their mean barriers by up to 0.7 eV, and the standard errors leave that out.", "A stack has a gap if r²SCAN gives it over 0.3 eV at its one k-point. The others are averaged in, and the mean is unsound if they are the majority.", "By our own rule, a cell is partly crystallised if its cations' strongest Bragg peak is over half a perfect crystal's. Glassy ones have 0.15 to 0.4 of it, and some lie between.", "The hybrid's gaps of these glasses can miss those of real films by about 2 eV either way. Silica's is 9.9 eV against a measured 8.9 (Afanas'ev and Stesmans, 2000)."], "against_photoemission": "This very pair wasn't compared. In the check's Al₂Hf₂O₇ on Si, the insulator's conduction edge over the channel's valence edge is 0.76 eV below one group's measured value, and the barrier for holes is 1.77 eV above one group's measured value. In the check's HfO₂ on Si, the insulator's conduction edge over the channel's valence edge is 0.65 eV below the median of 3 series of measurements (whose values span 0.1 eV), and the barrier for holes is 1.12 eV above the median of 6 series of measurements (whose values span 0.6 eV). In the check's Hf₀.₇Si₀.₃O₂ on Si, the insulator's conduction edge over the channel's valence edge is 0.37 eV below the median of 2 series of measurements (whose values span 0.5 eV), and the barrier for holes is 1.20 eV above the median of 2 series of measurements (whose values span 0.6 eV). In the check's Hf₀.₉Si₀.₁O₂ on Si, the insulator's conduction edge over the channel's valence edge is 0.25 eV below one group's measured value, and the barrier for holes is 0.63 eV above one group's measured value. In the check's Ta₂O₅ on Si, the barrier for holes is 0.53 eV above one group's measured value. This design may miss by another amount.", "this_stack": {"electron_barrier_ev": 0.92, "hole_barrier_ev": 3.842, "r2scan_gap_at_one_k_point_ev": 1.014}, "mean_of_all_stacks": {"electron_barrier_ev": 1.043, "hole_barrier_ev": 3.718, "percent_with_a_gap": 100.0}, "partly_crystallised": false, "strongest_bragg_peak_of_the_cations": 0.419, "mean_atom_of_the_channel_faces": {"bonds_to_insulator_anions": 2.0, "bonds_to_insulator_cations": 0.0, "bonds_along_the_face": 0.0, "share_with_under_four_bonds": 0.0}, "largest_force_left_ev_angstrom": 0.134, "quench_ps": 13.8, "structure_from_learned_potential": {"lattice_angstrom": [[10.88, 0.0, 0.0], [0.0, 10.88, 0.0], [0.0, 0.0, 30.985]], "sites_fractional": [["Si", 0.9818, 0.9608, 0.4369], ["Si", 0.2692, 0.2729, 0.4417], ["Si", 0.0241, 0.52, 0.4384], ["Si", 0.2371, 0.7177, 0.4386], ["Si", 0.5288, 0.0119, 0.4396], ["Si", 0.7391, 0.2228, 0.44], ["Si", 0.4694, 0.4857, 0.4442], ["Si", 0.7592, 0.7749, 0.439], ["Si", 0.1293, 0.3759, 0.3951], ["Si", 0.3775, 0.1245, 0.3995], ["Si", 0.1285, 0.862, 0.3946], ["Si", 0.374, 0.6151, 0.3926], ["Si", 0.6238, 0.3758, 0.4016], ["Si", 0.8805, 0.118, 0.3958], ["Si", 0.6285, 0.8787, 0.3913], ["Si", 0.8727, 0.6263, 0.3979], ["Si", 0.0011, 0.25, 0.3524], ["Si", 0.2515, 0.9995, 0.3535], ["Si", 0.997, 0.7458, 0.3509], ["Si", 0.2486, 0.497, 0.3491], ["Si", 0.5013, 0.2506, 0.3538], ["Si", 0.7533, 0.0031, 0.3494], ["Si", 0.4984, 0.7488, 0.3512], ["Si", 0.7482, 0.4981, 0.3542], ["Si", 0.125, 0.125, 0.3072], ["Si", 0.375, 0.375, 0.3072], ["Si", 0.125, 0.625, 0.3072], ["Si", 0.375, 0.875, 0.3072], ["Si", 0.625, 0.125, 0.3072], ["Si", 0.875, 0.375, 0.3072], ["Si", 0.625, 0.625, 0.3072], ["Si", 0.875, 0.875, 0.3072], ["Si", 0.0, 0.0, 0.2633], ["Si", 0.25, 0.25, 0.2633], ["Si", 0.0, 0.5, 0.2633], ["Si", 0.25, 0.75, 0.2633], ["Si", 0.5, 0.0, 0.2633], ["Si", 0.75, 0.25, 0.2633], ["Si", 0.5, 0.5, 0.2633], ["Si", 0.75, 0.75, 0.2633], ["Si", 0.125, 0.375, 0.2195], ["Si", 0.375, 0.125, 0.2195], ["Si", 0.125, 0.875, 0.2195], ["Si", 0.375, 0.625, 0.2195], ["Si", 0.625, 0.375, 0.2195], ["Si", 0.875, 0.125, 0.2195], ["Si", 0.625, 0.875, 0.2195], ["Si", 0.875, 0.625, 0.2195], ["Si", 0.0, 0.25, 0.1756], ["Si", 0.25, 0.0, 0.1756], ["Si", 0.0, 0.75, 0.1756], ["Si", 0.25, 0.5, 0.1756], ["Si", 0.5, 0.25, 0.1756], ["Si", 0.75, 0.0, 0.1756], ["Si", 0.5, 0.75, 0.1756], ["Si", 0.75, 0.5, 0.1756], ["Si", 0.125, 0.125, 0.1317], ["Si", 0.375, 0.375, 0.1317], ["Si", 0.125, 0.625, 0.1317], ["Si", 0.375, 0.875, 0.1317], ["Si", 0.625, 0.125, 0.1317], ["Si", 0.875, 0.375, 0.1317], ["Si", 0.625, 0.625, 0.1317], ["Si", 0.875, 0.875, 0.1317], ["Si", 0.998, 0.0006, 0.0855], ["Si", 0.252, 0.2483, 0.0866], ["Si", 0.9961, 0.5048, 0.09], ["Si", 0.2471, 0.753, 0.0895], ["Si", 0.4908, 0.0102, 0.0892], ["Si", 0.7488, 0.25, 0.086], ["Si", 0.5033, 0.4979, 0.0861], ["Si", 0.748, 0.7527, 0.0874], ["Si", 0.1233, 0.3811, 0.0489], ["Si", 0.3741, 0.1272, 0.0386], ["Si", 0.1298, 0.8763, 0.0427], ["Si", 0.371, 0.6274, 0.0476], ["Si", 0.6292, 0.3764, 0.0389], ["Si", 0.8688, 0.1211, 0.0402], ["Si", 0.6154, 0.8844, 0.0493], ["Si", 0.8749, 0.6264, 0.044], ["Si", 0.9829, 0.2783, 0.006], ["Si", 0.2695, 0.9759, 0.9947], ["Si", 0.0318, 0.7201, 0.0034], ["Si", 0.2354, 0.5156, 0.0046], ["Si", 0.5266, 0.2286, 0.9947], ["Si", 0.7167, 0.0073, 0.9984], ["Si", 0.4751, 0.7747, 0.0075], ["Si", 0.7793, 0.4858, 0.9961], ["O", 0.7551, 0.5554, 0.9486], ["Hf", 0.0941, 0.1312, 0.9154], ["O", 0.9413, 0.182, 0.6382], ["O", 0.3226, 0.7658, 0.4778], ["O", 0.3716, 0.3755, 0.4563], ["O", 0.377, 0.6121, 0.8296], ["O", 0.5783, 0.3003, 0.5323], ["O", 0.8183, 0.677, 0.8871], ["O", 0.5053, 0.3637, 0.7699], ["O", 0.8994, 0.1349, 0.8151], ["O", 0.0534, 0.984, 0.5783], ["O", 0.3765, 0.8711, 0.985], ["Ta", 0.5354, 0.6464, 0.8472], ["Ta", 0.8346, 0.2089, 0.8742], ["O", 0.9851, 0.527, 0.8877], ["O", 0.8652, 0.514, 0.6531], ["O", 0.7202, 0.2106, 0.7666], ["O", 0.4937, 0.5477, 0.9033], ["Hf", 0.6956, 0.7499, 0.9333], ["Hf", 0.5301, 0.2305, 0.8156], ["O", 0.6459, 0.9216, 0.7354], ["Ta", 0.5411, 0.6294, 0.6477], ["O", 0.5872, 0.293, 0.6273], ["Ta", 0.3835, 0.9361, 0.5862], ["O", 0.1275, 0.0446, 0.7751], ["O", 0.9775, 0.762, 0.9557], ["Ta", 0.8959, 0.5671, 0.7088], ["Ta", 0.5459, 0.1278, 0.6404], ["Hf", 0.4973, 0.7553, 0.5007], ["O", 0.114, 0.5336, 0.8147], ["O", 0.4705, 0.2148, 0.6924], ["O", 0.7854, 0.0071, 0.5547], ["Hf", 0.9917, 0.9508, 0.8174], ["O", 0.0603, 0.549, 0.7175], ["O", 0.8558, 0.3799, 0.835], ["O", 0.2464, 0.4602, 0.8858], ["O", 0.9999, 0.2884, 0.8875], ["O", 0.3291, 0.8658, 0.8083], ["O", 0.0004, 0.1857, 0.547], ["Ta", 0.4683, 0.3771, 0.7123], ["O", 0.2135, 0.2344, 0.8748], ["O", 0.7608, 0.3415, 0.9093], ["O", 0.3195, 0.4514, 0.7041], ["O", 0.8683, 0.8724, 0.4523], ["Hf", 0.2161, 0.6199, 0.6897], ["O", 0.3805, 0.9217, 0.7274], ["O", 0.9602, 0.8603, 0.8718], ["O", 0.5044, 0.941, 0.4845], ["O", 0.8271, 0.4575, 0.7481], ["O", 0.0566, 0.9939, 0.4805], ["Hf", 0.9664, 0.5589, 0.5996], ["Hf", 0.0736, 0.8253, 0.6222], ["O", 0.8454, 0.7325, 0.709], ["Hf", 0.6531, 0.3901, 0.5785], ["O", 0.5741, 0.5041, 0.6894], ["O", 0.3052, 0.037, 0.547], ["Hf", 0.8849, 0.2988, 0.7755], ["Ta", 0.802, 0.4911, 0.8827], ["O", 0.8857, 0.3819, 0.9873], ["O", 0.9062, 0.0883, 0.908], ["O", 0.114, 0.6249, 0.6335], ["O", 0.9625, 0.4448, 0.4774], ["Ta", 0.4016, 0.4107, 0.9127], ["O", 0.4956, 0.5715, 0.4855], ["Hf", 0.9186, 0.3538, 0.5303], ["O", 0.4803, 0.8077, 0.5624], ["Ta", 0.9787, 0.0976, 0.6894], ["O", 0.9776, 0.235, 0.725], ["Hf", 0.2159, 0.6865, 0.8117], ["Hf", 0.7595, 0.8819, 0.6832], ["O", 0.1319, 0.6159, 0.9872], ["Ta", 0.7323, 0.0309, 0.7745], ["O", 0.5632, 0.7078, 0.9727], ["O", 0.2474, 0.8456, 0.6012], ["O", 0.667, 0.5299, 0.8451], ["O", 0.7424, 0.9089, 0.9591], ["O", 0.1569, 0.7168, 0.8747], ["O", 0.7825, 0.2343, 0.5715], ["O", 0.1314, 0.0301, 0.6908], ["O", 0.8613, 0.0094, 0.7272], ["O", 0.1317, 0.7975, 0.686], ["O", 0.6317, 0.118, 0.4591], ["O", 0.1284, 0.621, 0.4545], ["Ta", 0.1959, 0.1563, 0.8174], ["O", 0.7965, 0.2442, 0.4881], ["O", 0.559, 0.0352, 0.7982], ["O", 0.4801, 0.2905, 0.95], ["O", 0.808, 0.9162, 0.8081], ["O", 0.6254, 0.1188, 0.9819], ["O", 0.6734, 0.7453, 0.4801], ["O", 0.3811, 0.6669, 0.6577], ["O", 0.5807, 0.7747, 0.8842], ["O", 0.3588, 0.1632, 0.8016], ["O", 0.2042, 0.2159, 0.4843], ["Ta", 0.0009, 0.7163, 0.8974], ["O", 0.4109, 0.0115, 0.6411], ["O", 0.1208, 0.0339, 0.8562], ["O", 0.9134, 0.9462, 0.6453], ["O", 0.4611, 0.3227, 0.8632], ["O", 0.6839, 0.0459, 0.6577], ["O", 0.5634, 0.5481, 0.5964], ["O", 0.0469, 0.4331, 0.5651], ["O", 0.9537, 0.7346, 0.587], ["O", 0.31, 0.4539, 0.9656], ["O", 0.0957, 0.297, 0.8042], ["Hf", 0.1974, 0.8931, 0.7366], ["O", 0.677, 0.1724, 0.852], ["Ta", 0.1072, 0.4088, 0.8576], ["Ta", 0.9076, 0.0794, 0.5876], ["Ta", 0.4703, 0.8917, 0.7772], ["O", 0.8123, 0.4776, 0.5625], ["O", 0.5534, 0.7457, 0.7945], ["O", 0.0694, 0.2238, 0.9689], ["O", 0.0831, 0.8168, 0.7868], ["Hf", 0.6622, 0.1373, 0.5305], ["O", 0.5441, 0.0778, 0.579], ["Hf", 0.1425, 0.0864, 0.5234], ["O", 0.2601, 0.7032, 0.7467], ["O", 0.6406, 0.7685, 0.6531], ["O", 0.2064, 0.02, 0.9501]]}, "structure_after_r2scan": {"lattice_angstrom": [[10.88, 0.0, 0.0], [0.0, 10.88, 0.0], [0.0, 0.0, 30.985]], "sites_fractional": [["Si", 0.9812, 0.9648, 0.437], ["Si", 0.2723, 0.2793, 0.4395], ["Si", 0.027, 0.5284, 0.4347], ["Si", 0.2386, 0.7223, 0.4374], ["Si", 0.5287, 0.0163, 0.4391], ["Si", 0.7377, 0.2286, 0.4385], ["Si", 0.4712, 0.4908, 0.4428], ["Si", 0.7599, 0.7792, 0.4388], ["Si", 0.1302, 0.3794, 0.394], ["Si", 0.378, 0.1275, 0.3991], ["Si", 0.129, 0.8675, 0.395], ["Si", 0.375, 0.6194, 0.3921], ["Si", 0.6242, 0.3805, 0.4009], ["Si", 0.8803, 0.1211, 0.3961], ["Si", 0.6291, 0.8822, 0.3916], ["Si", 0.8723, 0.6318, 0.3969], ["Si", 0.002, 0.2514, 0.352], ["Si", 0.2524, 0.0014, 0.3531], ["Si", 0.999, 0.7495, 0.3506], ["Si", 0.2508, 0.4992, 0.3484], ["Si", 0.5027, 0.2523, 0.3533], ["Si", 0.7545, 0.0044, 0.3492], ["Si", 0.5002, 0.7511, 0.351], ["Si", 0.7501, 0.5005, 0.3534], ["Si", 0.125, 0.125, 0.3072], ["Si", 0.375, 0.375, 0.3072], ["Si", 0.125, 0.625, 0.3072], ["Si", 0.375, 0.875, 0.3072], ["Si", 0.625, 0.125, 0.3072], ["Si", 0.875, 0.375, 0.3072], ["Si", 0.625, 0.625, 0.3072], ["Si", 0.875, 0.875, 0.3072], ["Si", 0.0, 0.0, 0.2633], ["Si", 0.25, 0.25, 0.2633], ["Si", 0.0, 0.5, 0.2633], ["Si", 0.25, 0.75, 0.2633], ["Si", 0.5, 0.0, 0.2633], ["Si", 0.75, 0.25, 0.2633], ["Si", 0.5, 0.5, 0.2633], ["Si", 0.75, 0.75, 0.2633], ["Si", 0.125, 0.375, 0.2195], ["Si", 0.375, 0.125, 0.2195], ["Si", 0.125, 0.875, 0.2195], ["Si", 0.375, 0.625, 0.2195], ["Si", 0.625, 0.375, 0.2195], ["Si", 0.875, 0.125, 0.2195], ["Si", 0.625, 0.875, 0.2195], ["Si", 0.875, 0.625, 0.2195], ["Si", 0.0, 0.25, 0.1756], ["Si", 0.25, 0.0, 0.1756], ["Si", 0.0, 0.75, 0.1756], ["Si", 0.25, 0.5, 0.1756], ["Si", 0.5, 0.25, 0.1756], ["Si", 0.75, 0.0, 0.1756], ["Si", 0.5, 0.75, 0.1756], ["Si", 0.75, 0.5, 0.1756], ["Si", 0.125, 0.125, 0.1317], ["Si", 0.375, 0.375, 0.1317], ["Si", 0.125, 0.625, 0.1317], ["Si", 0.375, 0.875, 0.1317], ["Si", 0.625, 0.125, 0.1317], ["Si", 0.875, 0.375, 0.1317], ["Si", 0.625, 0.625, 0.1317], ["Si", 0.875, 0.875, 0.1317], ["Si", 0.9981, 0.9999, 0.0856], ["Si", 0.2513, 0.248, 0.0869], ["Si", 0.9965, 0.5038, 0.0894], ["Si", 0.2501, 0.7476, 0.0893], ["Si", 0.4927, 0.008, 0.0895], ["Si", 0.7493, 0.2483, 0.0853], ["Si", 0.503, 0.4962, 0.0861], ["Si", 0.7489, 0.7516, 0.0876], ["Si", 0.1216, 0.3775, 0.0479], ["Si", 0.3729, 0.1238, 0.0398], ["Si", 0.1293, 0.8712, 0.0441], ["Si", 0.3693, 0.6184, 0.0456], ["Si", 0.6255, 0.3735, 0.0381], ["Si", 0.8682, 0.1174, 0.039], ["Si", 0.6156, 0.8799, 0.0493], ["Si", 0.8722, 0.6253, 0.0427], ["Si", 0.9795, 0.2772, 0.005], ["Si", 0.2725, 0.9675, 0.9984], ["Si", 0.0331, 0.7173, 0.0038], ["Si", 0.231, 0.508, 0.0017], ["Si", 0.522, 0.2229, 0.9954], ["Si", 0.7125, 0.004, 0.9982], ["Si", 0.4757, 0.7682, 0.0085], ["Si", 0.7752, 0.4821, 0.9956], ["O", 0.7493, 0.5471, 0.9461], ["Hf", 0.1123, 0.1277, 0.9178], ["O", 0.925, 0.1794, 0.6403], ["O", 0.3237, 0.7696, 0.4772], ["O", 0.3733, 0.3811, 0.4556], ["O", 0.3653, 0.6059, 0.8259], ["O", 0.5742, 0.3144, 0.5336], ["O", 0.8176, 0.6809, 0.8869], ["O", 0.4928, 0.3674, 0.7688], ["O", 0.904, 0.1414, 0.8101], ["O", 0.0487, 0.011, 0.5808], ["O", 0.3789, 0.8656, 0.9856], ["Ta", 0.5206, 0.6289, 0.8495], ["Ta", 0.853, 0.2066, 0.872], ["O", 0.9794, 0.5268, 0.8892], ["O", 0.8465, 0.5366, 0.6485], ["O", 0.6993, 0.2161, 0.7648], ["O", 0.4667, 0.5255, 0.8993], ["Hf", 0.6896, 0.7476, 0.933], ["Hf", 0.5351, 0.229, 0.8117], ["O", 0.6477, 0.9249, 0.7444], ["Ta", 0.5292, 0.6429, 0.6474], ["O", 0.6048, 0.2983, 0.6272], ["Ta", 0.3773, 0.9435, 0.5851], ["O", 0.1437, 0.0526, 0.7789], ["O", 0.9808, 0.7662, 0.9561], ["Ta", 0.882, 0.5747, 0.7057], ["Ta", 0.5442, 0.1375, 0.6399], ["Hf", 0.4973, 0.7599, 0.5005], ["O", 0.0912, 0.5528, 0.8072], ["O", 0.4541, 0.2336, 0.6868], ["O", 0.7864, 0.0301, 0.5548], ["Hf", 0.0008, 0.9604, 0.8172], ["O", 0.0464, 0.5555, 0.714], ["O", 0.873, 0.3911, 0.8315], ["O", 0.2335, 0.4429, 0.8759], ["O", 0.0207, 0.2755, 0.8783], ["O", 0.3273, 0.864, 0.8082], ["O", 0.0061, 0.2124, 0.5432], ["Ta", 0.4516, 0.3894, 0.7116], ["O", 0.2584, 0.208, 0.8844], ["O", 0.7727, 0.3337, 0.9053], ["O", 0.3029, 0.463, 0.7036], ["O", 0.87, 0.8749, 0.4531], ["Hf", 0.2038, 0.6321, 0.6885], ["O", 0.3904, 0.9188, 0.7289], ["O", 0.9716, 0.8642, 0.8715], ["O", 0.5039, 0.9449, 0.4842], ["O", 0.8055, 0.4638, 0.743], ["O", 0.0533, 0.0031, 0.4812], ["Hf", 0.9498, 0.5864, 0.5956], ["Hf", 0.0635, 0.8436, 0.6229], ["O", 0.8352, 0.7367, 0.7136], ["Hf", 0.6514, 0.4066, 0.5785], ["O", 0.5566, 0.5161, 0.6885], ["O", 0.3046, 0.046, 0.545], ["Hf", 0.8556, 0.3076, 0.7709], ["Ta", 0.8, 0.4934, 0.8828], ["O", 0.8819, 0.3799, 0.9859], ["O", 0.9141, 0.0878, 0.9069], ["O", 0.092, 0.6465, 0.6338], ["O", 0.9606, 0.4551, 0.4736], ["Ta", 0.38, 0.3792, 0.9091], ["O", 0.4981, 0.5764, 0.4846], ["Hf", 0.9149, 0.3777, 0.5271], ["O", 0.475, 0.8136, 0.563], ["Ta", 0.9679, 0.0975, 0.6926], ["O", 0.962, 0.2447, 0.7254], ["Hf", 0.2119, 0.6946, 0.8103], ["Hf", 0.7507, 0.8903, 0.69], ["O", 0.1302, 0.6128, 0.9858], ["Ta", 0.7328, 0.0376, 0.786], ["O", 0.5626, 0.6999, 0.9729], ["O", 0.2373, 0.86, 0.6001], ["O", 0.6638, 0.5244, 0.8457], ["O", 0.735, 0.9076, 0.9574], ["O", 0.154, 0.7058, 0.8741], ["O", 0.788, 0.2603, 0.5691], ["O", 0.1251, 0.0444, 0.6956], ["O", 0.8548, 0.0189, 0.7337], ["O", 0.1411, 0.8142, 0.6853], ["O", 0.6302, 0.1253, 0.4592], ["O", 0.1301, 0.6258, 0.4538], ["Ta", 0.2156, 0.1601, 0.8228], ["O", 0.7922, 0.2567, 0.487], ["O", 0.557, 0.0257, 0.8065], ["O", 0.4687, 0.2807, 0.9504], ["O", 0.8159, 0.9181, 0.814], ["O", 0.621, 0.1148, 0.9813], ["O", 0.674, 0.7497, 0.4801], ["O", 0.3663, 0.6736, 0.6544], ["O", 0.5665, 0.7581, 0.8856], ["O", 0.3698, 0.1579, 0.799], ["O", 0.2066, 0.2227, 0.4824], ["Ta", 0.999, 0.7198, 0.898], ["O", 0.4067, 0.0224, 0.6389], ["O", 0.1229, 0.0392, 0.858], ["O", 0.9139, 0.9389, 0.6571], ["O", 0.4777, 0.3118, 0.8618], ["O", 0.6723, 0.0493, 0.6625], ["O", 0.5589, 0.561, 0.5966], ["O", 0.0376, 0.461, 0.5632], ["O", 0.9471, 0.7625, 0.5836], ["O", 0.2899, 0.4425, 0.9595], ["O", 0.1367, 0.3045, 0.8048], ["Hf", 0.2059, 0.904, 0.7375], ["O", 0.6978, 0.1586, 0.8436], ["Ta", 0.0883, 0.4271, 0.8483], ["Ta", 0.9084, 0.1158, 0.5832], ["Ta", 0.4773, 0.8852, 0.7797], ["O", 0.8026, 0.5011, 0.5578], ["O", 0.5488, 0.7354, 0.7968], ["O", 0.0638, 0.2319, 0.9655], ["O", 0.0838, 0.8269, 0.7851], ["Hf", 0.6603, 0.154, 0.5292], ["O", 0.5471, 0.0913, 0.5788], ["Hf", 0.1431, 0.0991, 0.5217], ["O", 0.2545, 0.7071, 0.7454], ["O", 0.6308, 0.7774, 0.6589], ["O", 0.2059, 0.0121, 0.9542]]}, "definitions": "The barrier for holes is the channel's valence edge less the insulator's, and that for electrons is the insulator's conduction edge less the channel's. By our own rule, the glass's valence edge passes over one filled level for every 20 anions, which in oxides usually puts it 0.2 to 0.7 eV under the highest, and with nitrogen can put it further. Its conduction edge passes over up to as many empty levels that are spread over fewer than ten atoms.", "run_times": ["r²SCAN and HSE06 on the channel's crystal in our DFT code (8 atoms): 26 s on 16 vCPUs (Intel Xeon).", "melt, quench and vibrations of the glass with PET-MAD, 6 runs (104 atoms): 1,534 to 1,599 s each on 4 vCPUs (AMD EPYC).", "r²SCAN relaxation of the glass in our DFT code, 6 runs (104 atoms): 231 to 659 s each on 16 vCPUs (AMD EPYC, Intel Xeon).", "levels of the glass in our DFT code, once with HSE06 and twice with dielectric-dependent PBE0, 6 runs (104 atoms): 315 to 992 s each on 16 vCPUs (AMD EPYC, Intel Xeon).", "melt and quench of the insulator on the channel with PET-MAD, 10 runs (208 atoms): 1,028 to 1,961 s each on 16 vCPUs (AMD EPYC, Intel Xeon).", "r²SCAN relaxation of the stack in our DFT code, 10 runs (208 atoms): 125 to 600 s each on 16 vCPUs (AMD EPYC, Intel Xeon)."]}